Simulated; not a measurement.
{"formula": "CsLuCdTe3", "space_group": "Cmcm", "property": "band gap", "method": {"name": "HSE06, without phonons or spin–orbit coupling, but for the values that name the coupling", "program": "dft", "known_error": "In our tests on 150 semiconductors to which it gave 1 to 4 eV, HSE06 missed the measured gap by 0.3 eV on average, and was up to about 1 eV too narrow in ionic ones."}, "notes": ["The change that spin–orbit coupling makes to the gap is from HSE06 made self-consistent with it.", "In our tests on 16 gaps under 4 eV, HSE06 with the coupling was 0.2 eV narrower than measured on average, and it can be 1 eV narrower in an ionic crystal.", "Coordinates of k are in the reciprocal axes of the conventional cell."], "structure": {"cell": {"a": 4.438, "b": 16.738, "c": 11.662}, "sites": [["Cs", "4c", 0, 0.2507, 0.25], ["Lu", "4a", 0, 0, 0], ["Cd", "4c", 0, 0.5422, 0.25], ["Te", "4c", 0, 0.9365, 0.25], ["Te", "8f", 0, 0.3771, 0.5419]], "relaxed_in": "r²SCAN+rVV10", "starting_structure": "a measured one from the Crystallography Open Database"}, "values": {"band_gap_eV": 2.19, "gap_type": "indirect", "valence_top_at": "Γ", "conduction_bottom_at": "zone-boundary point k = (0, 1, 0)", "least_direct_gap_eV": 2.26, "least_direct_gap_at": "Γ", "band_gap_with_spin_orbit_eV": 1.9, "least_direct_gap_with_spin_orbit_eV": 1.98}, "ground_state": {"method": "r²SCAN+rVV10", "program": "dft", "energy_above_hull_meV_per_atom": 0, "band_gap_eV": 1.81, "band_gap_with_spin_orbit_eV": 1.57, "magnetic_order": "none"}, "run_times": {"this_property": ["HSE06 single point with band energies, 2 runs (12 atoms): 28 s (10 k-points, bands at 1 k-point) and 44 s (24 k-points, bands at 3 k-points) on 16 vCPUs.", "HSE06+SOC single point with band energies (12 atoms, 10 k-points, bands at 1 k-point): 1.9 min on 32 vCPUs (AMD EPYC).", "Together these used 78 vCPU-minutes."]}}